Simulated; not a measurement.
{"material": "amorphous Al₀.₆Nb₀.₄O₁.₉ on GaN", "family": "amorphous insulators on GaN and silicon carbide", "design": {"channel": "GaN", "host": "Al", "guest": "Nb", "share": 0.4, "nitrogen": 0}, "what": "one cell of amorphous Al₀.₆Nb₀.₄O₁.₉", "formula": "Al23Nb15O72", "method": "Quenched from the melt with the learned potential PET-MAD, which also gave the vibrations, and relaxed with its cell in r²SCAN (our DFT code). The gap with vibrations is from one snapshot, so its difference from the gap at rest is noisy. A gap is at Γ. It passes over one filled level for every 20 anions, and up to as many empty ones that are spread over fewer than ten atoms. The number of empty levels that are passed over is 4 in r²SCAN, 4 in HSE06, and in dielectric-dependent PBE0 4 at rest and 3 in the snapshot. So those four gaps may not all end on the same level. With 3 empty levels passed over in each, and the same filled ones, the gaps would be 3.86, 4.96, 6.20 and 5.91 eV. Our DFT code is version 0.2.0, and VASP is version 6.6.1, in our patched build r10. PET-MAD gives forces in two ways, as the gradient of its energy and by a quicker direct prediction, which needn't agree with it. This cell was quenched with the gradient, and the glasses in the method's own check against measurements with the direct forces. The optical permittivity is from r²SCAN in VASP.", "check_against_measurements": {"summary": "Barriers for holes were compared with 18 photoemission values from three groups, mostly of simple oxides on GaN. A change of insulator within one group's values was 0.63 eV off, against 1.03 eV for predicting no change, but among the metal oxides alone it was hardly better than predicting no change. Barriers for electrons failed the same check (1.6 eV off, no better than no change), and oxynitrides, the interface's own dipole and the other properties are unchecked.", "properties": {"barrier for holes": {"bar": "missed, with an error in a change of 0.63 eV, where 0.5 was allowed and predicting no change gives 1.03", "least_change_taken_as_resolved": "0.65 eV"}}, "failed": {"barrier for electrons": "an error in a change of 1.63 eV, against a bar of 0.50 and 1.60 for predicting no change"}}, "known_limit": "Against 12 measured cases on GaN and SiC, ten of this method's conduction edges were within about 0.8 eV, as often high as low. MgO's was about 3 eV too low, and that of an oxide of Al and Ti 1.5 eV too high. So a change in the barrier for electrons between insulators was no better than predicting none.", "caveats": ["By our own rule, a cell is partly crystallised if its cations' strongest Bragg peak is over half a perfect crystal's. Glassy ones have 0.15 to 0.4 of it, and some lie between.", "The hybrid's gaps of these glasses can miss those of real films by about 2 eV either way. Silica's is 9.9 eV against a measured 8.9 (Afanas'ev and Stesmans, 2000), and MgO's barriers on GaN are 2.3 eV for holes and 0.1 for electrons, against a measured 1.2 and 2.8 (Supardan and colleagues, 2019)."], "quench_ps": 13.8, "partly_crystallised": false, "density_g_cm3": 3.536, "optical_permittivity_zz": 3.345, "gap_ev": {"r2scan": 3.932, "hse06": 5.048, "dielectric_dependent_pbe0": 6.285, "dielectric_dependent_pbe0_with_vibrations": 5.906}, "cations": {"Al": {"anions_around": 4.391, "median_bond_angstrom": 1.805}, "Nb": {"anions_around": 5.533, "median_bond_angstrom": 1.965}}, "largest_force_left_ev_angstrom": 0.054, "structure_from_learned_potential": {"lattice_angstrom": [[11.435, 0.0, 0.0], [0.0, 11.435, 0.0], [0.0, 0.0, 11.435]], "sites_fractional": [["O", 0.2175, 0.813, 0.644], ["Nb", 0.6063, 0.0269, 0.1713], ["O", 0.1595, 0.3718, 0.2031], ["O", 0.6305, 0.6368, 0.1394], ["O", 0.6969, 0.4065, 0.4818], ["Nb", 0.6557, 0.4009, 0.8667], ["Nb", 0.3015, 0.4247, 0.0629], ["Nb", 0.063, 0.8062, 0.3012], ["Al", 0.3421, 0.9111, 0.2436], ["O", 0.3803, 0.809, 0.1262], ["Al", 0.4896, 0.9377, 0.4314], ["O", 0.5922, 0.6248, 0.5736], ["O", 0.6436, 0.4202, 0.6856], ["O", 0.3287, 0.5317, 0.1828], ["O", 0.3149, 0.0564, 0.1823], ["O", 0.3274, 0.6469, 0.5235], ["Al", 0.4228, 0.2931, 0.7197], ["O", 0.5257, 0.1453, 0.2507], ["O", 0.6811, 0.7849, 0.3262], ["O", 0.988, 0.2384, 0.6182], ["Al", 0.7121, 0.5267, 0.5937], ["Al", 0.3274, 0.8601, 0.7603], ["Al", 0.3353, 0.3251, 0.4896], ["O", 0.9656, 0.2689, 0.3382], ["O", 0.0191, 0.4446, 0.7269], ["O", 0.903, 0.155, 0.1233], ["O", 0.442, 0.9418, 0.8472], ["Al", 0.889, 0.5018, 0.8095], ["O", 0.797, 0.5895, 0.7128], ["O", 0.7703, 0.5577, 0.9202], ["O", 0.7222, 0.1937, 0.5935], ["Al", 0.9719, 0.6394, 0.035], ["O", 0.2057, 0.6894, 0.3155], ["O", 0.6549, 0.0447, 0.7858], ["O", 0.8671, 0.0182, 0.6866], ["Nb", 0.1354, 0.2817, 0.3258], ["O", 0.8353, 0.9599, 0.9725], ["Al", 0.6269, 0.3091, 0.5807], ["O", 0.3774, 0.1598, 0.7893], ["O", 0.6056, 0.0245, 0.4757], ["Al", 0.3816, 0.1871, 0.2302], ["O", 0.571, 0.5778, 0.8356], ["O", 0.1521, 0.3627, 0.4732], ["O", 0.7958, 0.6232, 0.4919], ["Nb", 0.7546, 0.041, 0.5488], ["Al", 0.755, 0.8309, 0.0083], ["Al", 0.7055, 0.66, 0.8219], ["Al", 0.16, 0.0351, 0.1543], ["O", 0.4771, 0.2834, 0.569], ["O", 0.8976, 0.1338, 0.8648], ["O", 0.7536, 0.8616, 0.5671], ["Nb", 0.5163, 0.0794, 0.8615], ["O", 0.0952, 0.7156, 0.0853], ["Al", 0.7989, 0.0098, 0.8276], ["Nb", 0.8128, 0.3613, 0.3671], ["O", 0.1897, 0.886, 0.1955], ["O", 0.5185, 0.8151, 0.5179], ["O", 0.7514, 0.027, 0.2243], ["O", 0.4699, 0.6845, 0.3118], ["O", 0.5543, 0.2713, 0.8234], ["O", 0.0884, 0.0398, 0.0251], ["O", 0.4164, 0.7238, 0.7391], ["O", 0.3705, 0.4527, 0.413], ["Nb", 0.909, 0.1043, 0.2749], ["Al", 0.0317, 0.3773, 0.5823], ["O", 0.6659, 0.4054, 0.0324], ["O", 0.9312, 0.4443, 0.4774], ["O", 0.9629, 0.6841, 0.338], ["O", 0.6306, 0.8639, 0.0993], ["O", 0.8406, 0.717, 0.0632], ["Nb", 0.2349, 0.1189, 0.6723], ["O", 0.8663, 0.0479, 0.4382], ["Al", 0.9669, 0.1381, 0.7258], ["Nb", 0.3983, 0.5686, 0.8332], ["O", 0.1752, 0.0694, 0.5321], ["O", 0.0693, 0.6141, 0.5566], ["Nb", 0.7533, 0.5392, 0.0982], ["O", 0.3064, 0.2326, 0.3604], ["O", 0.4001, 0.445, 0.7345], ["O", 0.8071, 0.3649, 0.8335], ["O", 0.2415, 0.8474, 0.8949], ["Nb", 0.2461, 0.7699, 0.0344], ["O", 0.1117, 0.0961, 0.7692], ["O", 0.3359, 0.9278, 0.4068], ["Al", 0.9504, 0.6009, 0.4674], ["O", 0.5688, 0.0894, 0.0176], ["Nb", 0.6838, 0.7508, 0.4795], ["O", 0.1066, 0.8638, 0.44], ["O", 0.7646, 0.2179, 0.3243], ["O", 0.2261, 0.5889, 0.7527], ["O", 0.9167, 0.5164, 0.1067], ["O", 0.3342, 0.9807, 0.6522], ["Al", 0.5691, 0.7624, 0.2102], ["Al", 0.2278, 0.9204, 0.5249], ["Nb", 0.338, 0.5978, 0.3408], ["Al", 0.198, 0.6624, 0.6151], ["O", 0.4281, 0.4542, 0.9602], ["Al", 0.4556, 0.6949, 0.5903], ["O", 0.3057, 0.6351, 0.9678], ["O", 0.5054, 0.916, 0.2726], ["O", 0.3564, 0.2824, 0.1135], ["O", 0.7174, 0.8031, 0.8608], ["O", 0.9992, 0.586, 0.8909], ["O", 0.2774, 0.2783, 0.6334], ["Al", 0.945, 0.0742, 0.9992], ["O", 0.0977, 0.1217, 0.2667], ["O", 0.9675, 0.9393, 0.2524], ["Al", 0.1195, 0.5083, 0.8289], ["O", 0.7615, 0.4583, 0.2537], ["O", 0.1871, 0.4276, 0.9423]]}, "structure_after_r2scan": {"lattice_angstrom": [[11.298, 0.145, -0.093], [0.145, 11.776, 0.0], [-0.093, 0.0, 11.176]], "sites_fractional": [["O", 0.2149, 0.8151, 0.6499], ["Nb", 0.609, 0.0211, 0.1724], ["O", 0.1562, 0.3632, 0.1961], ["O", 0.623, 0.6416, 0.1281], ["O", 0.6948, 0.4076, 0.4783], ["Nb", 0.6605, 0.3956, 0.8666], ["Nb", 0.303, 0.4183, 0.0677], ["Nb", 0.0649, 0.8043, 0.2967], ["Al", 0.3454, 0.9128, 0.2465], ["O", 0.3919, 0.8021, 0.1376], ["Al", 0.4868, 0.9402, 0.4398], ["O", 0.596, 0.6312, 0.5781], ["O", 0.6461, 0.4239, 0.6844], ["O", 0.322, 0.5243, 0.1894], ["O", 0.3158, 0.054, 0.1819], ["O", 0.3296, 0.6542, 0.5259], ["Al", 0.4238, 0.2911, 0.7231], ["O", 0.529, 0.1399, 0.2494], ["O", 0.6773, 0.7804, 0.3197], ["O", 0.9849, 0.243, 0.6193], ["Al", 0.7124, 0.527, 0.5877], ["Al", 0.328, 0.8589, 0.7672], ["Al", 0.3324, 0.3271, 0.4903], ["O", 0.9643, 0.2654, 0.3408], ["O", 0.023, 0.4463, 0.7242], ["O", 0.892, 0.1507, 0.1217], ["O", 0.4455, 0.9404, 0.8523], ["Al", 0.8915, 0.5004, 0.8109], ["O", 0.7991, 0.5848, 0.7092], ["O", 0.7736, 0.5552, 0.9187], ["O", 0.7233, 0.1972, 0.593], ["Al", 0.9718, 0.6429, 0.0371], ["O", 0.2102, 0.6943, 0.3096], ["O", 0.6551, 0.0366, 0.7663], ["O", 0.8743, 0.0217, 0.6829], ["Nb", 0.1339, 0.2773, 0.3224], ["O", 0.8313, 0.9545, 0.9646], ["Al", 0.6283, 0.3135, 0.5807], ["O", 0.3817, 0.158, 0.7897], ["O", 0.5934, 0.0323, 0.4879], ["Al", 0.3826, 0.1813, 0.2289], ["O", 0.569, 0.5705, 0.8358], ["O", 0.1523, 0.3593, 0.4715], ["O", 0.7949, 0.6219, 0.4854], ["Nb", 0.7485, 0.0452, 0.5522], ["Al", 0.7488, 0.8286, 0.0005], ["Al", 0.7009, 0.6519, 0.8174], ["Al", 0.1594, 0.0312, 0.1529], ["O", 0.4777, 0.287, 0.5698], ["O", 0.8895, 0.1343, 0.8656], ["O", 0.7591, 0.8676, 0.5525], ["Nb", 0.5198, 0.0725, 0.8559], ["O", 0.092, 0.7222, 0.0894], ["Al", 0.8, 0.0148, 0.8215], ["Nb", 0.8104, 0.3606, 0.3614], ["O", 0.1953, 0.8864, 0.1925], ["O", 0.521, 0.8182, 0.5222], ["O", 0.7546, 0.0202, 0.2308], ["O", 0.4751, 0.6748, 0.317], ["O", 0.5618, 0.2689, 0.8214], ["O", 0.0844, 0.0366, 0.0219], ["O", 0.417, 0.7246, 0.7463], ["O", 0.3666, 0.4557, 0.4232], ["Nb", 0.9109, 0.1023, 0.2764], ["Al", 0.0307, 0.3753, 0.5802], ["O", 0.6692, 0.4118, 0.0331], ["O", 0.9328, 0.4472, 0.4727], ["O", 0.9639, 0.6888, 0.3337], ["O", 0.6264, 0.8655, 0.096], ["O", 0.8379, 0.719, 0.0609], ["Nb", 0.2333, 0.1202, 0.6731], ["O", 0.8595, 0.0571, 0.4377], ["Al", 0.9646, 0.1439, 0.7268], ["Nb", 0.3979, 0.5641, 0.8379], ["O", 0.1673, 0.0675, 0.5334], ["O", 0.0709, 0.6205, 0.5526], ["Nb", 0.7528, 0.5468, 0.0978], ["O", 0.309, 0.2329, 0.36], ["O", 0.3952, 0.4383, 0.7433], ["O", 0.8164, 0.3654, 0.8358], ["O", 0.2451, 0.8476, 0.9057], ["Nb", 0.2489, 0.7669, 0.0438], ["O", 0.1121, 0.1056, 0.7753], ["O", 0.3328, 0.9291, 0.411], ["Al", 0.9508, 0.6, 0.4614], ["O", 0.579, 0.0857, 0.0122], ["Nb", 0.6861, 0.7526, 0.4766], ["O", 0.1071, 0.8608, 0.4395], ["O", 0.7595, 0.2256, 0.3122], ["O", 0.2278, 0.5929, 0.7534], ["O", 0.9195, 0.5256, 0.1132], ["O", 0.3297, 0.9792, 0.6577], ["Al", 0.5566, 0.7622, 0.2023], ["Al", 0.2233, 0.9214, 0.5296], ["Nb", 0.3407, 0.5973, 0.3459], ["Al", 0.1978, 0.6696, 0.6157], ["O", 0.4309, 0.4557, 0.9701], ["Al", 0.4589, 0.7019, 0.5952], ["O", 0.3074, 0.6362, 0.9736], ["O", 0.5066, 0.919, 0.2794], ["O", 0.3598, 0.2761, 0.1108], ["O", 0.7051, 0.7907, 0.8558], ["O", 0.0019, 0.5853, 0.8921], ["O", 0.2765, 0.2741, 0.6348], ["Al", 0.9384, 0.0682, 0.0002], ["O", 0.1, 0.1211, 0.2657], ["O", 0.9743, 0.9443, 0.2488], ["Al", 0.1227, 0.5114, 0.8263], ["O", 0.7578, 0.4638, 0.2524], ["O", 0.1924, 0.4291, 0.9392]]}, "run_times": ["r²SCAN and HSE06 on the channel's crystal in our DFT code (4 atoms): 11 s on 16 vCPUs (Intel Xeon).", "melt and quench of the insulator on the channel with PET-MAD, 10 runs (293 atoms): 751 to 2,015 s each on 16 vCPUs (AMD EPYC, Intel Xeon).", "r²SCAN relaxation of the stack in our DFT code, 10 runs (383 atoms): 513 to 1,626 s each on 16 vCPUs (Intel Xeon).", "melt, quench and vibrations of the glass with PET-MAD, on its energy's gradient, 6 runs (110 atoms): 4,054 to 4,277 s each on 4 vCPUs (AMD EPYC).", "r²SCAN relaxation of the glass in our DFT code, 6 runs (110 atoms): 140 to 361 s each on 16 vCPUs (AMD EPYC, Intel Xeon).", "levels of the glass in our DFT code, once with HSE06 and twice with dielectric-dependent PBE0, 6 runs (110 atoms): 184 to 586 s each on 16 vCPUs (AMD EPYC, Intel Xeon)."]}